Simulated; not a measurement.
{"formula": "MgNiPt2", "space_group": "Cmmm", "property": "Bader charges", "method": {"name": "r²SCAN, with Bader's analysis of the density", "program": "our DFT code", "known_error": "In our tests on over 100 crystals, our DFT code's and VASP's mean charges of an element differed by 0.01 e in the median, and by about 0.3 e at most, in perchlorates, where our DFT code's match a calculation with all the electrons."}, "notes": ["A Bader charge is not an oxidation state: in a salt it's usually smaller, and in an alloy it also counts how the atoms share the space.", "Our own script averages the atoms' charges, and gives any maximum of the density on a bond between two like atoms of a non-metal or metalloid to those atoms.", "Electrons between the atoms, as in an electride, count as an atom's unless the density has a maximum there.", "The values leave out spin–orbit coupling.", "The remaining notes are on the crystal's structure and ground state.", "r²SCAN can give a metal moments that are too large, or that the real one lacks, and can choose the wrong order."], "caution": "The crystal's structure or ground state is in some doubt; see the notes after the results.", "values": {"mean_charges_e": {"Mg": 1.63, "Ni": 0.33, "Pt": -0.98}, "mean_basin_volumes_Å3": {"Mg": 4.8, "Ni": 11.0, "Pt": 20.3}}, "structure": {"cell": {"a": 5.598, "b": 7.122, "c": 2.831}, "sites": [["Mg", "2a", 0, 0, 0], ["Ni", "2b", 0.5, 0, 0], ["Pt", "4f", 0.25, 0.25, 0.5]], "relaxed_in": "r²SCAN", "starting_structure": "a calculated one from the Alexandria database"}, "ground_state": {"method": "r²SCAN", "program": "our DFT code", "energy_above_hull_meV_per_atom": 41, "magnetic_order": "ferromagnetic", "kind_of_order_is_decided_in_this_method": false}, "notes_on_the_results": {"notes": ["The remaining notes are on the crystal's structure and ground state.", "The magnetic order is undecided, since the lowest states are too close to rank with confidence."]}, "run_times": {"this_property": ["Our DFT code, r²SCAN single point with Bader charges (4 atoms, 3,840 k-points, spin-polarised): 53 s on 16 vCPUs (Intel Xeon)."]}}